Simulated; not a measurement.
{"formula": "Zr6CoCu", "space_group": "I4/mmm", "property": "magnetocrystalline anisotropy and orbital moments", "method": {"name": "r²SCAN with spin–orbit coupling, in the projected form, by second variation, summed by tetrahedra", "program": "dft", "known_error": "On 20 ferromagnetic metals in our tests, given their measured structures and orders, it had the measured easy direction for 16 and the anisotropy constant within a factor of two for 10, but another order can reverse its sign. r²SCAN has no unique form for spins that can tilt. On 60 random magnets with small cells, in the DFT code but with smearing, older PAW data and coarser k-meshes, the spin–orbit part in its multicollinear form, which we trust less, differed from the projected form's by a median of 21%, and had the other sign for 6. In the projected form, second variation came within 10% of self-consistent runs for 56 of the 58 of those that had both."}, "notes": ["The anisotropy is for 0 K, and includes the dipolar energy. We haven't tested the orbital moments against measurements.", "An element's sites are numbered as they come in the structure.", "The remaining notes are on the crystal's structure and ground state.", "r²SCAN puts the magnetic metals Cr, Fe and Co too low in energy beside many of their compounds, so one that has been made can seem unstable, most of all where that element is among its competing phases.", "r²SCAN can give a metal moments that are too large, or that the real one lacks, and can choose the wrong order."], "values": {"anisotropy_constant_MJ_per_m3": -0.049, "anisotropy_energy_meV_per_magnetic_atom": -0.049, "easy_plane_at_right_angles_to": "c", "direction_is_clear_of_the_k_point_error": true, "spin_magnetisation_T": 0.08, "orbital_moments_μB": {"spins along c": {"Zr2": -0.003, "Co": 0.059}, "spins along a": {"Zr2": -0.004, "Co": 0.06}}}, "structure": {"cell": {"a": 4.554, "c": 15.442}, "sites": [["Zr", "4e", 0, 0, 0.2497], ["Zr", "8g", 0, 0.5, 0.1071], ["Co", "2a", 0, 0, 0], ["Cu", "2b", 0, 0, 0.5]], "relaxed_in": "r²SCAN", "starting_structure": "a calculated one from the Alexandria database"}, "ground_state": {"method": "r²SCAN", "program": "dft", "energy_above_hull_meV_per_atom": 31, "magnetic_order": "ferromagnetic"}, "notes_on_the_results": {"notes": ["Spin–orbit coupling is added to the collinear state by second variation. In r²SCAN the spin moments within atomic spheres are Zr2 −0.04, Co 1.55 μB.", "The spins lie in the plane at right angles to c. Along c they cost 0.049 meV per magnetic atom more, so K = −0.049 MJ/m³, to within about 0.007 from the k-points and how they are summed.", "In meV per magnetic atom, the energy along a less that along c is made of −0.050 from spin–orbit coupling in second variation with smearing, +0.002 from removing the smearing and −0.001 from the dipolar fields between the atoms (without a sample's shape). Half the change in each element's spin–orbit energy is Zr −0.015, Co −0.027, Cu −0.007. That splits what two elements cause together equally between them, and would add up to the first part if second order were exact.", "Orbital moments are means over a site's atoms, projected on orthogonalised (Löwdin) atomic orbitals, in second variation, and positive where parallel to the atom's spin.", "The anisotropy field 2|K|/M would be 1.60 T, but no field, magnetic hardness or energy product is given as a value where μ₀M is under 0.2 T.", "The dipolar part is summed over the spin density of the run without spin–orbit coupling. It leaves out each atom's field on itself, taking an atom to be all the points that lie nearest to it.", "In its projected form, r²SCAN sees the spin density only along the direction that is being tested, so a tilt of the spins away from that direction has no exchange field.", "The finest k-mesh has 1,944 points. The directions' energies are summed on it by tetrahedra, which have no smearing but converge more slowly with the k-mesh. The density, the spin and orbital moments and the elements' shares have a Gaussian smearing of 0.1 eV. The PAW data and the cutoff, of 561 eV, are the defaults of the DFT code."]}, "run_times": {"this_property": ["r²SCAN single point (8 atoms, 243 k-points, spin-polarised): 25 s on 4 vCPUs (Intel Xeon).", "NumPy and SciPy, dipolar sum over the spin density: 8 s on 4 vCPUs (Intel Xeon).", "r²SCAN single point with force-theorem magnetic anisotropy, continued from the converged state (8 atoms, 243 k-points, 1,944-point k-mesh for the non-self-consistent bands, spin-polarised): 2.6 min on 4 vCPUs (Intel Xeon).", "Together these used 13 vCPU-minutes."]}}